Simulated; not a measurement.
{"film": "amorphous MgAl₂O₄", "guest": "Fe", "method": "Plane-wave PAW DFT in our DFT code, at Γ, in fixed periodic cells with one added atom of the guest. Many starts were proposed by a learned potential, and r²SCAN found every structure here, with a cutoff of 330 eV, coarse grids and a held total spin. Energies are single points at those structures, with a free spin and the program's search for lower electronic states, in r²SCAN, r²SCAN+rVV10 and PBEsol at 570 eV, and in HSE06 and DD-PBE0 at 510 eV. (The cutoffs are smooth, and the program's warnings quote their upper ends, 10% higher.) Another method may prefer another site, spin or path than r²SCAN's. DD-PBE0 is PBE0 with 1/ε∞ of exact exchange, here 0.36. A full shell with a wide gap was tested for a magnetic state only in r²SCAN. There is no spin–orbit coupling, and no thermal or zero-point term. A cell's highest filled and lowest empty Kohn–Sham levels are given where they lie at the guest, shifted for its images, which can put them outside the gap.", "cells": "The film is modelled by 6 periodic cells, with no surface, which were chosen from 8 for a low energy and a wide gap. First the learned potential PET-MAD-S 1.6 quenched them from the melt at a median rate of about 60 K/ps, with springs to keep hot anions from pairing. r²SCAN, in an earlier build of our DFT code, then aged each by keeping whichever of over 100 local disturbances lowered it, and r²SCAN+rVV10 relaxed it to zero stress. This record uses 2 of them.", "check_against_measurements": "We found no measured energy of solution or charge level to check these against. Ten ions' bonds in silica, two silicate glasses and As₂Se₃ were a mean of 3.7% from those in X-ray absorption, and mostly too long, which missed our mark of 3%. The measured ions have compensating charges nearby, which these lack, and six are in a glass of another composition.", "known_errors": "Cells scatter by a median 0.14 eV, and in 10 trials another seed's first search moved the stablest energy by a mean of 0.15 eV (each about 6% of a typical one), and at worst by 0.65 eV. In cells four times as large, 9 energies at charge +1 moved by a mean of 0.02 eV (about 1%), 16 at +2 by 0.10 eV (2%), and 10 at higher charges by 0.25 eV (5%), and at worst by 0.53 eV. About a tenth of charged sites have a potential that is centred away from the guest, and can be further off. VASP's r²SCAN, at the same structures, differed from 21 energies of solution by a mean of 0.04 eV (1.5%). A search twice as hard found a site over 0.1 eV lower for 16 of 81 charges, and ended that much higher for 3. Real films have rarer and deeper sites, and other defects, than a few small cells do, and their density may differ.", "film_alone": {"atoms_in_a_cell": {"Al": 30, "Mg": 15, "O": 60}, "density_g_per_cm3": 3.11, "r²SCAN_permittivity_at_Γ_as_a_median_of_three_cells": {"static": 8.49, "optical": 2.79}, "gap_at_Γ_eV": {"r²SCAN": 4.29, "r²SCAN+rVV10": 4.22, "PBEsol": 3.54, "HSE06": 5.33, "DD-PBE0": 7.17}}, "definitions": "An energy of solution is that of moving one atom from its own crystal (ferromagnetic bcc Fe, relaxed in each semilocal method on a dense mesh), or from the vacuum, to the lowest site found in a cell. Any electrons go to or from the middle of that method's gap. A real contact sets another Fermi level, and each eV higher adds the charge × 1 eV, so a negative energy needn't mean that the metal dissolves. A charge is the whole cell's, and needn't be the guest's oxidation state. Its images are corrected by Kumagai and Oba's scheme. Charges from −1 to +3 were tried. A learned potential relaxed over 100 starts in a cell, in its voids and its bonds, and at each charge r²SCAN relaxed the lowest few and some others. In cell 1 r²SCAN also started from low sites found there for Ir, Co and Ti. In cell 2 r²SCAN also started from low sites found there for W, Mo and Mn. The guest replaces no atom, so a slow reaction with the film could end lower. A charge has values only if r²SCAN leaves no loose electron, hole or spin in the film in at least half of the cells, though the film's own bonds may take up or give a pair of electrons. A level under 0 or over the gap lies in a band. Two of the film's atoms count as bonded up to 0.33 Å over their covalent radii's sum, unless both are Si, Ge, B or P and they share two or more N, O or C neighbours. A bond is listed as broken or made only if their distance also changes by over 0.5 Å, and a metal's contacts with metals, Si or Ge aren't listed.", "stablest_charge_at_mid-gap": {"r²SCAN": "+2", "r²SCAN+rVV10": "+2", "PBEsol": "+2", "HSE06": "+2", "DD-PBE0": "+2"}, "its_mean_energy_of_solution_eV": {"from_its_crystal": {"r²SCAN": 1.04, "r²SCAN+rVV10": 0.9, "PBEsol": 1.54}, "from_the_free_atom": {"r²SCAN": -3.58, "r²SCAN+rVV10": -3.99, "PBEsol": -4.11, "HSE06": -3.73, "DD-PBE0": -4.11}}, "references'_moments_μB": {"the_free_atom": 4.0, "an_atom_of_its_crystal": {"r²SCAN": 2.6, "r²SCAN+rVV10": 2.6, "PBEsol": 2.1}}, "mean_charge_levels_over_the_valence_edge_eV": {"r²SCAN": {"+3/+2": 1.1, "+2/+1": 3.16, "+1/0": 3.55, "0/−1": 3.88}, "r²SCAN+rVV10": {"+3/+2": 1.09, "+2/+1": 3.14, "+1/0": 3.54, "0/−1": 3.86}, "PBEsol": {"+3/+2": 0.85, "+2/+1": 2.67, "+1/0": 2.76, "0/−1": 3.59}, "HSE06": {"+3/+2": 1.63, "+2/+1": 4.22, "+1/−1": 4.58}, "DD-PBE0": {"+3/+2": 2.67, "+2/+1": 5.57, "+1/−1": 5.76}}, "methods_agree_on": {"the_stablest_charge": true, "the_sign_from_its_crystal": true, "the_sign_from_the_free_atom": true}, "by_charge": {"−1": {"mean_from_its_crystal_eV": {"r²SCAN": 5.19, "r²SCAN+rVV10": 5.11, "PBEsol": 5.26}, "mean_from_the_free_atom_eV": {"r²SCAN": 0.56, "r²SCAN+rVV10": 0.23, "PBEsol": -0.39, "HSE06": 1.66, "DD-PBE0": 2.22}, "r²SCAN_lowest_sites": {"cell 1": {"from_its_crystal_eV": 5.49, "charge_correction_in_that_eV": 0.17, "film's_bonds_changed": {"broken": {"Al–O": 1, "Mg–O": 2}, "made": {"Al–O": 2, "Mg–O": 4}}, "neighbours_Å": "O 2.19, O 2.21, O 2.29, Al 2.44, Al 2.57, Mg 2.72, Mg 2.77", "guest's_Bader_charge_e": -0.47, "cell's_moment_μB": 3.0, "guest's_Hirshfeld_moment_μB": 2.85, "highest_filled_level": {"over_the_film's_valence_edge_eV": 3.52, "share_on_the_guest": 0.73}, "atoms_within_3.6_Å_of_the_guest_xyz": "O -0.66 1.34 1.60; O 1.23 -1.18 1.41; O -1.35 -1.36 1.25; Al 0.41 2.16 -1.06; Al 0.00 -0.04 -2.57; Al -2.02 0.25 1.60; Mg 2.43 0.42 1.15; O 1.99 1.88 -0.17; Mg -1.24 -2.44 -0.47; O -1.15 -1.49 -2.19; Al -0.09 -1.62 2.53; O 0.62 -2.96 -0.81; Al 1.91 -2.50 0.35; O 0.69 1.65 -2.73; O 3.03 -1.39 -0.46; O -1.41 2.97 -0.97; O -3.28 1.00 0.66; Al 0.27 2.20 2.78"}, "cell 2": {"from_its_crystal_eV": 4.89, "charge_correction_in_that_eV": 0.16, "film's_bonds_changed": {"made": {"Mg–O": 1}}, "neighbours_Å": "O 2.16, O 2.21, O 2.27, O 2.29, Al 2.34, Al 2.57, Al 2.61", "guest's_Bader_charge_e": -0.4, "cell's_moment_μB": 3.0, "guest's_Hirshfeld_moment_μB": 2.74, "highest_filled_level": {"over_the_film's_valence_edge_eV": 3.57, "share_on_the_guest": 0.79}, "atoms_within_3.6_Å_of_the_guest_xyz": "O 0.96 -0.91 -1.71; O -1.07 0.60 -1.85; O -1.91 0.77 0.94; O 0.76 1.20 1.80; Al 0.66 -2.22 -0.28; Al 0.52 -0.49 2.47; Al -0.76 2.02 1.48; Mg 2.12 0.73 -1.64; Al -0.84 -1.18 -2.38; Mg -2.78 0.71 -0.92; O -0.63 -2.81 -1.51; O -1.21 -1.24 2.76; Al -1.55 -2.54 1.57; O 3.38 0.35 -0.06; Mg 2.74 1.34 1.52; O -2.77 -2.03 0.44; Al -0.36 1.66 -3.05; O -0.78 3.38 0.48; O -0.01 -3.37 1.14; Al -2.40 0.24 2.65; O 2.09 2.67 -1.22"}}}, "0": {"mean_from_its_crystal_eV": {"r²SCAN": 3.46, "r²SCAN+rVV10": 3.36, "PBEsol": 3.45}, "mean_from_the_free_atom_eV": {"r²SCAN": -1.17, "r²SCAN+rVV10": -1.52, "PBEsol": -2.21, "HSE06": -0.22, "DD-PBE0": 0.19}, "r²SCAN_lowest_sites": {"cell 1": {"from_its_crystal_eV": 3.72, "film's_bonds_changed": {"made": {"Mg–O": 1}}, "neighbours_Å": "O 2.01, O 2.12, O 2.15, Al 2.48, Al 2.63", "guest's_Bader_charge_e": 0.15, "cell's_moment_μB": 2.0, "guest's_Hirshfeld_moment_μB": 2.42, "highest_filled_level": {"over_the_film's_valence_edge_eV": 3.34, "share_on_the_guest": 0.8}, "atoms_within_3.6_Å_of_the_guest_xyz": "O 0.61 1.91 0.16; O -0.75 -1.13 1.63; O -1.70 -0.98 -0.89; Al -0.76 2.09 -1.09; Al 2.43 -0.93 -0.40; O -2.30 1.79 0.05; Al -1.14 -0.61 -2.63; O 2.40 -0.88 1.47; Al -2.93 0.22 -0.42; Al -1.98 -2.12 0.75; O -1.55 1.18 -2.44; O 1.61 -2.70 -0.30; O 2.98 0.77 -0.87; Mg 1.00 -1.97 2.32; Al 2.36 2.19 -0.12; Al -1.07 -0.09 3.04; O 2.14 -1.26 -2.22; Mg -0.01 2.83 1.77; Mg 2.02 0.74 -2.64; O -1.05 1.63 2.90; O 0.68 2.39 -2.53"}, "cell 2": {"from_its_crystal_eV": 3.2, "film's_bonds_changed": {"broken": {"Mg–O": 1}, "made": {"Mg–O": 1}}, "neighbours_Å": "O 1.88, O 1.93, O 2.15, Al 2.41, Al 2.49", "guest's_Bader_charge_e": 0.06, "cell's_moment_μB": 2.0, "guest's_Hirshfeld_moment_μB": 2.09, "highest_filled_level": {"over_the_film's_valence_edge_eV": 3.07, "share_on_the_guest": 0.84}, "atoms_within_3.6_Å_of_the_guest_xyz": "O -1.34 0.73 1.10; O 1.22 -0.72 -1.31; O -0.80 0.71 -1.86; Al 1.04 -2.17 -0.11; Al -0.50 -1.10 -2.18; Al -0.20 2.02 1.62; O 1.27 1.20 2.10; Mg 2.47 0.86 -1.36; Mg -2.63 0.66 -1.25; O -0.24 -2.75 -1.34; Al 1.02 -0.36 2.88; O -2.32 -1.96 0.65; O -0.65 -1.14 2.91; Al -1.10 -2.46 1.78; Al -1.89 0.30 2.83; Al 0.04 1.79 -2.91; O -2.29 -1.31 -2.21; O -0.31 3.43 0.68; O 0.46 -3.23 1.33"}}}, "+1": {"mean_from_its_crystal_eV": {"r²SCAN": 2.06, "r²SCAN+rVV10": 1.93, "PBEsol": 2.45}, "mean_from_the_free_atom_eV": {"r²SCAN": -2.57, "r²SCAN+rVV10": -2.95, "PBEsol": -3.21, "HSE06": -2.17, "DD-PBE0": -2.13}, "r²SCAN_lowest_sites": {"cell 1": {"from_its_crystal_eV": 2.06, "charge_correction_in_that_eV": 0.25, "film's_bonds_changed": {"broken": {"Mg–O": 1}}, "neighbours_Å": "O 1.94, O 1.99, O 2.25, Al 2.72", "guest's_Bader_charge_e": 0.75, "cell's_moment_μB": 3.0, "guest's_Hirshfeld_moment_μB": 2.93, "highest_filled_level": {"over_the_film's_valence_edge_eV": 2.39, "share_on_the_guest": 0.75}, "atoms_within_3.6_Å_of_the_guest_xyz": "O 0.50 1.87 -0.20; O -0.84 -1.26 1.30; O -1.63 -0.98 -1.20; O 2.21 -0.91 1.08; Al -0.85 2.09 -1.44; Al 2.38 -1.06 -0.78; O -2.34 1.73 -0.30; Al -1.17 -0.20 2.71; Al -2.05 -2.20 0.34; Mg 0.92 -2.08 2.03; Al -2.95 0.16 -0.81; O 2.81 0.68 -1.16; Mg -0.13 2.79 1.44; Al 2.26 2.14 -0.45; O -1.11 1.53 2.56; O -1.54 1.06 -2.71; O 1.61 -2.82 -0.69; O 1.82 -1.21 -2.54; Al -1.29 -0.73 -3.04"}, "cell 2": {"from_its_crystal_eV": 2.05, "charge_correction_in_that_eV": 0.24, "film's_bonds_changed": "none", "neighbours_Å": "O 2.13, O 2.18, O 2.24, O 2.25", "guest's_Bader_charge_e": 0.82, "cell's_moment_μB": 3.0, "guest's_Hirshfeld_moment_μB": 2.93, "highest_filled_level": {"over_the_film's_valence_edge_eV": 3.27, "share_on_the_guest": 0.88}, "atoms_within_3.6_Å_of_the_guest_xyz": "O 1.86 1.04 0.02; O 0.30 0.08 2.16; O -2.22 0.29 -0.05; O -0.57 -0.46 -2.13; Al -2.03 0.46 -1.79; Al 1.33 2.76 0.05; Mg 2.30 0.54 1.96; Mg -2.70 -1.66 0.22; O 0.00 2.97 1.20; Al -0.21 1.88 2.62; Al -0.84 -1.03 2.98; O 2.04 -0.35 -2.53; Al 2.81 0.77 -1.51; Al -2.72 1.71 0.92; O -1.94 1.38 2.42; Al -0.76 -2.23 -2.51; O -1.93 -2.07 1.98; O 0.85 3.06 -1.60; O -1.97 2.17 -2.05"}}}, "+2": {"mean_from_its_crystal_eV": {"r²SCAN": 1.04, "r²SCAN+rVV10": 0.9, "PBEsol": 1.54}, "mean_from_the_free_atom_eV": {"r²SCAN": -3.58, "r²SCAN+rVV10": -3.99, "PBEsol": -4.11, "HSE06": -3.73, "DD-PBE0": -4.11}, "r²SCAN_lowest_sites": {"cell 1": {"from_its_crystal_eV": 1.29, "charge_correction_in_that_eV": 0.79, "film's_bonds_changed": {"broken": {"Mg–O": 4}, "made": {"Mg–O": 3}}, "neighbours_Å": "O 1.92, O 1.95, O 2.12, O 2.15", "guest's_Bader_charge_e": 1.38, "cell's_moment_μB": 4.0, "guest's_Hirshfeld_moment_μB": 3.56, "highest_filled_level": {"over_the_film's_valence_edge_eV": 1.34, "share_on_the_guest": 0.88}, "lowest_empty_level": {"over_the_film's_valence_edge_eV": 3.04, "share_on_the_guest": 0.85}, "atoms_within_3.6_Å_of_the_guest_xyz": "O -0.87 -1.25 1.16; O -0.14 1.62 -1.07; O 0.62 -1.10 -1.71; O 1.36 0.98 1.35; O -2.16 -1.03 -1.70; Al -0.72 -0.60 -2.83; Al 2.73 -0.14 1.28; Mg -2.06 -0.03 2.20; Mg -1.22 2.74 0.54; O -1.16 1.75 2.28; Al 2.40 -0.68 -1.88; O 3.18 -0.24 -0.39; O -2.66 1.77 -0.48; O 2.20 -1.76 1.65; Al 0.50 1.32 3.01; Al -1.72 2.09 -1.97; Al -0.98 -2.98 1.27; Al 1.07 2.99 -1.48; Al 1.88 2.78 1.05; Mg 0.22 -3.08 -1.71; O 2.57 2.37 -0.62; O 0.60 -0.39 3.47"}, "cell 2": {"from_its_crystal_eV": 0.8, "charge_correction_in_that_eV": 0.62, "film's_bonds_changed": {"broken": {"Al–O": 3, "Mg–O": 5}, "made": {"Al–O": 2, "Mg–O": 6}}, "neighbours_Å": "O 1.95, O 2.00, O 2.10, O 2.14, O 2.43", "guest's_Bader_charge_e": 1.34, "cell's_moment_μB": 4.0, "guest's_Hirshfeld_moment_μB": 3.55, "highest_filled_level": {"over_the_film's_valence_edge_eV": 1.64, "share_on_the_guest": 0.85}, "lowest_empty_level": {"over_the_film's_valence_edge_eV": 3.4, "share_on_the_guest": 0.5}, "atoms_within_3.6_Å_of_the_guest_xyz": "O -0.72 0.10 -1.81; O 1.47 0.88 1.03; O -1.89 -0.63 0.67; O 1.80 -1.08 -0.41; O -0.99 1.69 1.44; Mg -0.77 -1.88 1.98; Al -2.53 1.14 0.66; Al -1.05 1.81 -1.94; Mg 0.60 2.68 0.86; O 0.31 2.70 -1.16; Al 3.02 0.23 0.48; O 0.28 -3.01 0.65; Al 1.92 -2.21 1.03; Mg 1.19 0.23 2.89; O -2.41 2.18 -0.83; Al 2.03 -1.74 -2.02; O -0.76 -0.28 3.31; Mg -1.12 -1.50 -2.85; O 1.21 -1.84 2.61; O 0.49 -2.60 -2.24"}}}, "+3": {"mean_from_its_crystal_eV": {"r²SCAN": 2.09, "r²SCAN+rVV10": 1.91, "PBEsol": 2.47}, "mean_from_the_free_atom_eV": {"r²SCAN": -2.53, "r²SCAN+rVV10": -2.97, "PBEsol": -3.19, "HSE06": -2.69, "DD-PBE0": -3.19}, "r²SCAN_lowest_sites": {"cell 1": {"from_its_crystal_eV": 2.24, "charge_correction_in_that_eV": 1.61, "film's_bonds_changed": {"broken": {"Mg–O": 5}, "made": {"Mg–O": 4}}, "neighbours_Å": "O 1.90, O 1.92, O 1.98, O 2.12, O 2.32", "guest's_Bader_charge_e": 1.81, "cell's_moment_μB": 5.0, "guest's_Hirshfeld_moment_μB": 4.07, "lowest_empty_level": {"over_the_film's_valence_edge_eV": 0.92, "share_on_the_guest": 0.84}, "atoms_within_3.6_Å_of_the_guest_xyz": "O 0.44 -0.51 -1.77; O -1.15 1.54 0.03; O 0.94 -0.14 1.74; O -0.85 -1.65 1.02; O 1.87 1.35 -0.25; O -2.11 -0.85 -1.43; Al 0.17 1.27 2.48; Al -2.50 0.93 -1.15; Mg 2.09 0.60 -2.06; Al 0.51 -1.88 2.29; Al -0.94 -0.32 -2.94; Mg 1.07 -2.39 -1.82; O 2.42 -2.01 -0.57; O -1.48 1.37 -2.58; O -1.59 0.86 2.75; O 0.67 2.78 1.69; O -3.33 0.34 0.38; Al 1.52 3.07 0.13; Al 3.20 0.98 0.97; Al -3.25 -1.43 0.00; Mg -1.96 -1.15 2.75"}, "cell 2": {"from_its_crystal_eV": 1.95, "charge_correction_in_that_eV": 1.65, "film's_bonds_changed": {"broken": {"Al–O": 3, "Mg–O": 5}, "made": {"Al–O": 2, "Mg–O": 6}}, "neighbours_Å": "O 1.87, O 2.00, O 2.01, O 2.03, O 2.36", "guest's_Bader_charge_e": 1.77, "cell's_moment_μB": 5.0, "guest's_Hirshfeld_moment_μB": 4.05, "highest_filled_level": {"over_the_film's_valence_edge_eV": -1.19, "share_on_the_guest": 0.2}, "lowest_empty_level": {"over_the_film's_valence_edge_eV": 0.66, "share_on_the_guest": 0.85}, "atoms_within_3.6_Å_of_the_guest_xyz": "O -0.64 0.25 -1.74; O -1.81 -0.58 0.63; O 1.46 0.94 1.01; O 1.74 -0.97 -0.42; O -0.93 1.69 1.36; O 0.26 -2.79 0.61; Al -2.51 1.23 0.62; Mg -0.77 -1.87 2.12; Al -1.03 1.97 -1.95; Mg 0.64 2.78 0.87; O 0.34 2.80 -1.14; Al 1.94 -2.13 1.03; Al 3.06 0.31 0.46; Mg 1.21 0.32 2.90; Al 2.03 -1.64 -2.04; Mg -1.10 -1.37 -2.86; O 0.48 -2.47 -2.25; O 1.24 -1.75 2.61; O -0.73 -0.20 3.30; O -2.40 2.28 -0.85"}}}}, "run_times": ["the guest's starting places, by geometry alone, 2 runs: 7 s each on 4 vCPUs (AMD EPYC 9755).", "relaxations with a learned potential, and not DFT, 20 runs (106 atoms): 7 to 19 s each on one shared H100.", "relaxations at each charge, in r²SCAN at the searches' cutoff, in our DFT code, 2 runs (106 atoms): 312 to 359 s each on one H100.", "relaxations at each charge, in r²SCAN at the searches' cutoff, in our DFT code, 11 runs (106 atoms): 481 to 1,149 s each on 4 vCPUs (AMD EPYC 9755).", "relaxations of the film with the guest taken out, in r²SCAN at the searches' cutoff, in our DFT code, 5 runs (105 atoms): 135 to 367 s each on 4 vCPUs (AMD EPYC 9755).", "single points in r²SCAN, with the search for lower states, in our DFT code, 5 runs (105 atoms): 72 to 133 s each on 8 vCPUs (AMD EPYC 9755).", "single points in r²SCAN, then r²SCAN+rVV10, then PBEsol, with the search for lower states, in our DFT code, 12 runs (105 to 106 atoms): 49 to 513 s each on 8 vCPUs (AMD EPYC, AMD EPYC 9755).", "single points in HSE06, then DD-PBE0, with the search for lower states, in our DFT code, 2 runs (105 atoms): 14 to 19 s each on one H200.", "single points in HSE06, then DD-PBE0, with the search for lower states, in our DFT code, 10 runs (106 atoms): 25 to 59 s each on one H100.", "the free atom in r²SCAN, in our DFT code (1 atoms): 56 s on 8 vCPUs (AMD EPYC).", "the free atom in r²SCAN+rVV10, in our DFT code (1 atoms): 90 s on 8 vCPUs (AMD EPYC).", "the free atom in PBEsol, in our DFT code (1 atoms): 75 s on 8 vCPUs (AMD EPYC).", "the free atom in HSE06, in our DFT code (1 atoms): 60 s on 8 vCPUs (AMD EPYC).", "the free atom in DD-PBE0, in our DFT code (1 atoms): 187 s on 8 vCPUs (AMD EPYC 9755).", "the guest's own crystal, relaxed in r²SCAN, in our DFT code (1 atoms): 8 s on 8 vCPUs (AMD EPYC).", "the guest's own crystal, relaxed in r²SCAN+rVV10, in our DFT code (1 atoms): 10 s on 8 vCPUs (AMD EPYC).", "the guest's own crystal, relaxed in PBEsol, in our DFT code (1 atoms): 7 s on 8 vCPUs (AMD EPYC)."]}